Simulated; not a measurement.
{"formula": "BaZnSn2F8", "space_group": "P-1", "property": "Bader charges", "method": {"name": "r²SCAN+rVV10, with Bader's analysis of the density", "program": "our DFT code", "known_error": "In our tests on over 100 crystals, our DFT code's and VASP's mean charges of an element differed by 0.01 e in the median, and by about 0.3 e at most, in perchlorates, where our DFT code's match a calculation with all the electrons."}, "notes": ["A Bader charge is not an oxidation state: in a salt it's usually smaller, and in an alloy it also counts how the atoms share the space.", "Our own script averages the atoms' charges, and gives any maximum of the density on a bond between two like atoms of a non-metal or metalloid to those atoms.", "The values leave out spin–orbit coupling.", "The remaining notes are on the crystal's structure and ground state.", "The gap of a halide in r²SCAN+rVV10 is typically 25 to 35% too narrow, by our tests."], "caution": "The crystal's structure or ground state is in some doubt; see the notes after the results.", "values": {"mean_charges_e": {"Ba": 1.75, "Zn": 1.48, "Sn": 1.61, "F": -0.81}, "mean_basin_volumes_Å3": {"Ba": 23.3, "Zn": 9.1, "Sn": 20.3, "F": 13.8}}, "structure": {"cell": {"a": 4.446, "b": 6.038, "c": 7.099, "alpha": 93.69, "beta": 75.26, "gamma": 91.35}, "sites": [["Ba", "1a", 0, 0, 0], ["Zn", "1b", 0, 0, 0.5], ["Sn", "2i", 0.3939, 0.5768, 0.2871], ["F", "2i", 0.0586, 0.766, 0.6608], ["F", "2i", 0.0573, 0.2865, 0.7211], ["F", "2i", 0.4212, 0.9409, 0.3227], ["F", "2i", 0.4898, 0.2873, 1.0001]], "relaxed_in": "r²SCAN+rVV10", "starting_structure": "a calculated one from the Alexandria database"}, "ground_state": {"method": "r²SCAN+rVV10", "program": "our DFT code", "energy_above_hull_meV_per_atom": 74, "magnetic_order": "none"}, "notes_on_the_results": {"notes": ["The remaining notes are on the crystal's structure and ground state.", "The crystal's relaxation moved far from the starting structure."]}, "run_times": {"this_property": ["Our DFT code, r²SCAN+rVV10 single point with Bader charges (12 atoms, 224 k-points): 14 s on 16 vCPUs (AMD EPYC)."]}}